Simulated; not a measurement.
{"title": "Diffusion of Ni through Ru, by vacancies", "series": ["Guests in Ru, on the host's site", "Ni in elemental metals, on the host's site"], "method": "Plane-wave PAW DFT in our DFT code, in a neutral periodic cell of the ideal crystal, of fixed size, at 0 K, with no zero-point energy or spin–orbit coupling. The learned potential PET-OMat-S 1.0 proposed starting structures, and gives none of the values. r²SCAN relaxed them with quicker settings: a 3×3×2 k-mesh, a smearing of 0.2 eV, coarser grids, larger cores for a host's late metals, and plane waves that fade out around 390 eV. r²SCAN's energies are single points at those structures, on a 6×6×5 mesh (interpolated from a coarser one) with that cutoff at 510 eV and a search for lower electronic and magnetic states, and are extrapolated from a smearing of 0.1 eV to none. PBEsol, RPBE and optB86b-vdW gave single points on the coarse mesh, with spin only where r²SCAN has moments and with those structures stretched to each one's own lattice, and take r²SCAN's correction for the mesh.", "search": "The potential found 7 forms and tried 25 paths between them. r²SCAN then made 8 relaxations, screened the saddles that could matter by single points, and made 6 climbing-image elastic bands, from bent starts. No saddle's vibrations were calculated. The search allows one vacancy, within 4.8 Å of the guest, and at most one host atom on a wrong site, so it leaves out clusters of vacancies. This is diffusion through the perfect lattice, while in a real film grain boundaries are often much faster.", "definitions": "The migration barrier is the highest saddle of the lowest path found on which the guest can travel without end, over the defect's lowest form. The pair has to travel as a whole, so the vacancy must also get round the guest, or leave it and come back. A binding energy is positive where the two attract. The activation energies are the highest saddle over the lone guest on its site, with and without the cost of making the vacancy, and hold at low temperature while few guests are paired. But where a vacancy costs less than the binding energy, most guests on these sites are paired in equilibrium, so the one with equilibrium vacancies counts from the pair, and equals the migration barrier. Clusters aren't allowed for. A guest that prefers another sort of site has to pay that difference too. A removed host atom joins the host. A relaxation volume is by how much the defect would swell the crystal at a fixed shape (which the bulk modulus also assumes), and directions are on the conventional cell's three axes.", "known_errors": "Against measurements, the main method's activation energies were 7% off on average (0.23 eV, and at worst 32% too low, for Pt in Pt) for self-diffusion in 9 metals, and 6% off on average (0.22 eV, and at worst 17% too high, for Al in Zr) for 14 solutes in Ni, W, Ti and Zr. Differences between guests in one host were off by 0.28 eV, which is 74% of their mean size, and 10 of the 11 over 0.3 eV had the right sign. That misses our mark for the differences. The barrier wasn't checked apart from the other terms. In tests, a final mesh 1.6 times as dense moved 9 barriers by 0.01 eV on average (0.4% of their size, and 0.03 eV at most), and 21 vacancies' formation energies by 0.03 eV on average (1.4% of their size, and 0.13 eV at most). Cells of twice the size moved 14 barriers by 0.09 eV on average (3.0% of their size, and 0.39 eV at most), and 12 vacancies' formation energies by 0.07 eV on average (2.3% of their size, and 0.29 eV at most). VASP in our DFT code's place moved 7 barriers by 0.01 eV on average (0.3% of their size, and 0.02 eV at most), and 4 vacancies' formation energies by 0.01 eV on average (0.3% of their size, and 0.02 eV at most). The search can miss a lower path or form. Of 53 routes that a test searched again, twice as hard and with other potentials, 4 ended with a saddle or a resting form over 0.1 eV lower, and 2 with one that much higher, by up to 23% of the barrier. Binding energies are less sure in proportion. The denser mesh moved 7 of them by 0.03 eV on average (9% of their size, and 0.06 eV at most), and the larger cells moved 10 by 0.04 eV (10%, and 0.14 eV at most).", "host": {"name": "Ru", "structure": "hexagonal close-packed", "space_group": "P6_3/mmc (194)", "r²SCAN lattice constants, Å": [2.704, 2.704, 4.263], "r²SCAN bulk modulus, GPa": 338, "supercell": "96 sites, at least 10.82 Å from their images"}, "values": {"migration barrier, eV": {"r²SCAN": 2.05, "PBEsol": 2.11, "RPBE": 1.91, "optB86b-vdW": 2.02}, "vacancy's formation energy, eV": {"r²SCAN": 2.82, "PBEsol": 3.04, "RPBE": 2.65, "optB86b-vdW": 2.93}, "activation energy with equilibrium vacancies, eV": {"r²SCAN": 4.72, "PBEsol": 5.0, "RPBE": 4.42, "optB86b-vdW": 4.81}, "binding energy of the lowest pair, eV": {"r²SCAN": 0.15, "PBEsol": 0.15, "RPBE": 0.13, "optB86b-vdW": 0.14}, "activation energy at a fixed concentration of vacancies, eV": {"r²SCAN": 1.9, "PBEsol": 1.96, "RPBE": 1.78, "optB86b-vdW": 1.88}, "r²SCAN binding energy of a pair 4.65 Å apart, partly with the quicker settings, eV": 0.01, "the path's highest hop that moves the guest": {"in which": "the guest moves 2.66 Å", "its top over the lowest pair, eV": {"r²SCAN": 1.65, "PBEsol": 1.78, "RPBE": 1.58, "optB86b-vdW": 1.68}}, "directions": "That barrier is for travel in all three dimensions.", "agreement": "r²SCAN, PBEsol, RPBE and optB86b-vdW put the migration barrier from 1.91 to 2.11 eV, a spread of 10% of r²SCAN's value."}, "rates": {"about": "Each is log₁₀ of a rate in s⁻¹, as ν exp(−E/kT) with that functional's energy. ν is 4 THz, the frequency in a sine-shaped well of the limiting hop's r²SCAN height, length and mass. That leaves out the entropy and the number of equivalent hops, which can add two or more decades, and an error of 0.1 eV is 0.75 decades at 400 °C.", "one pair's passages over the highest saddle": {"100 °C": {"r²SCAN": -15.1, "PBEsol": -15.9, "RPBE": -13.2, "optB86b-vdW": -14.6}, "400 °C": {"r²SCAN": -2.7, "PBEsol": -3.2, "RPBE": -1.7, "optB86b-vdW": -2.5}, "800 °C": {"r²SCAN": 3.0, "PBEsol": 2.7, "RPBE": 3.6, "optB86b-vdW": 3.1}}, "one guest atom's, with equilibrium vacancies": {"100 °C": {"r²SCAN": -51.1, "PBEsol": -55.0, "RPBE": -47.1, "optB86b-vdW": -52.3}, "400 °C": {"r²SCAN": -22.7, "PBEsol": -24.9, "RPBE": -20.5, "optB86b-vdW": -23.4}, "800 °C": {"r²SCAN": -9.6, "PBEsol": -10.9, "RPBE": -8.2, "optB86b-vdW": -10.0}}}, "the lowest form, in r²SCAN": {"form": "The guest is on a site of Ru, 0.01 Å from its centre. Empty site: Ru (2.6 Å from the guest).", "guest's nearest atoms' distances, Å": {"Ru": [2.62, 2.62, 2.62, 2.63, 2.63, 2.66, 2.66, 2.68, 2.68, 2.69, 2.69]}, "guest's Bader charge, e": 0.01, "guest's Bader volume, Å³": 11.5, "guest's moment, μB": 0.0, "relaxation volume, Å³": -6.5, "atoms around the guest (x y z from it, Å)": "Ru 1.33 -0.77 -2.12; Ru 0.01 1.52 2.13; Ru -1.31 -0.77 2.13; Ru 0.00 1.55 -2.13; Ru -1.34 -0.77 -2.13; Ru 1.35 -2.29 0.03; Ru 2.66 -0.03 0.03; Ru -1.34 -2.33 0.02; Ru 1.34 2.32 0.02; Ru -2.69 0.00 0.00; Ru -1.34 2.33 0.00"}, "the highest saddle, in r²SCAN": {"on a hop in which": "an atom of Ru moves 2.56 Å", "that atom's nearest atoms' distances, Å": {"Ru": [2.43, 2.45, 2.49, 2.86, 2.88, 3.05, 3.06], "Ni": [2.43]}, "guest's nearest atoms' distances, Å": {"Ru": [2.43, 2.51, 2.56, 2.57, 2.59, 2.61, 2.63, 2.65, 2.65, 2.73, 2.86]}, "guest's Bader charge, e": -0.02, "guest's Bader volume, Å³": 10.7, "guest's moment, μB": 0.2, "relaxation volume, Å³": -4.4, "atoms around the guest (x y z from it, Å)": "Ru 2.12 -0.38 1.13; Ru -1.20 -0.81 -2.06; Ru 0.18 1.52 -2.04; Ru -2.57 -0.03 0.08; Ru -1.18 2.31 0.09; Ru -1.14 -0.80 2.21; Ru 1.53 -0.77 -2.00; Ru -1.19 -2.37 0.10; Ru 0.22 1.47 2.19; Ru 1.54 2.25 0.11; Ru 1.48 -2.44 0.03"}, "path": {"about": "Energies here are r²SCAN's with the quicker settings, over form A, which is the lowest with the final ones. These hops can be repeated without end, and each round advances the guest by 2.13 Å along [0 0 1] on average.", "forms": {"A": {"energy, eV": 0.0, "form": "The guest is on a site of Ru, 0.01 Å from its centre. Empty site: Ru (2.6 Å from the guest)."}, "B": {"energy, eV": 0.03, "form": "The guest is on a site of Ru, 0.01 Å from its centre. Empty site: Ru (2.7 Å from the guest)."}}, "hops": [{"from": "A", "to": "B", "in which": "an atom of Ru moves 2.56 Å", "top, eV": 2.19}, {"from": "B", "to": "A", "in which": "an atom of Ru moves 2.56 Å", "top, eV": 2.19}, {"from": "A", "to": "A", "in which": "the guest moves 2.66 Å", "top, eV": 1.71}]}, "run_times": ["r²SCAN relaxation of the perfect supercell, in our DFT code (96 atoms): 94 s on 16 vCPUs (AMD EPYC).", "r²SCAN single points at the full cutoff, on the fine mesh with a search for lower electronic states, and on the coarse mesh, in our DFT code, 9 runs (95 to 96 atoms): 842 to 5,053 s each on 16 vCPUs (AMD EPYC, Intel Xeon).", "single points in PBEsol, RPBE, optB86b-vdW, in our DFT code, 3 runs (95 to 96 atoms): 201 to 458 s each on 8 vCPUs (AMD EPYC).", "relaxations of a reference crystal or molecule in each functional, in our DFT code, 4 runs (1 to 2 atoms): 7 to 18 s each on 8 vCPUs (AMD EPYC).", "a search for forms and paths with the learned potential PET-OMat-S 1.0, which only proposes structures (95 atoms): 153 s on 8 vCPUs (AMD EPYC).", "a stretch of the search for the lowest path, which is many r²SCAN relaxations and elastic bands, in our DFT code, 5 runs (95 atoms): 300 to 4,041 s each on 16 vCPUs (AMD EPYC, Intel Xeon).", "single points in PBEsol, RPBE, optB86b-vdW, in our DFT code (95 atoms): 2,778 s on 16 vCPUs (AMD EPYC).", "a search for single sites' forms with the learned potential PET-OMat-S 1.0, which only proposes structures, 2 runs (95 to 96 atoms): 32 to 113 s each on 4 vCPUs (AMD EPYC).", "r²SCAN relaxations of one site, in our DFT code, 2 runs (95 to 96 atoms): 80 to 414 s each on 8 vCPUs (AMD EPYC)."]}